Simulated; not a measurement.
{"formula": "CuF", "space_group": "F-43m", "property": "relaxed structure and ground state", "method": {"name": "r²SCAN", "program": "dft", "in_general": "The crystal is relaxed with density functional theory in a plane-wave PAW code, using r²SCAN, a meta-GGA functional, with spin. DFT starts from a learned potential's guess (PET-MAD or PET-OMat) where that lies near the starting structure, and from the starting structure too where the guess goes far. A few collinear magnetic orders are tried wherever a moment survives, and the relaxation keeps the starting symmetry unless such an order lowers it. All this is at 0 K, for perfectly ordered crystals, without zero-point energy, spin–orbit coupling, a Hubbard U or long-range dispersion forces.", "caveats": ["This zinc-blende CuF rests on an early report, and its existence is doubted."]}, "values": {"volume_Å3_per_atom": 13.65, "density_g_per_cm3": 5.02, "formation_energy_eV_per_atom": -0.93, "cohesive_energy_eV_per_atom": 3.32, "band_gap_eV": 0.0, "magnetic_order": "none"}, "structure": {"cell": {"a": 4.78}, "sites": [["Cu", "4a", 0, 0, 0], ["F", "4c", 0.25, 0.25, 0.25]], "relaxed_in": "r²SCAN", "starting_structure": "a calculated one from the Materials Project", "before_relaxation": {"space_group": "F-43m", "cell": {"a": 4.847}, "sites": [["Cu", "4a", 0, 0, 0], ["F", "4c", 0.25, 0.25, 0.25]]}}, "notes_on_the_results": {"notes": ["Relaxed CuF: space group F-43m, 2 atoms in the primitive cell, 13.65 Å³ per atom, 5.02 g/cm³", "Neighbours: Cu has 4 F at 2.07 Å [CuF₄ tetrahedron]. F has 4 Cu at 2.07 Å. The shortest Cu–Cu distance is 3.38 Å.", "Formation energy: −0.930 eV per atom, from fcc Cu (space group Fm-3m) and F₂ molecules.", "Cohesive energy: 3.32 eV per atom, from free atoms. The elements' own are Cu 3.89, F 0.88.", "Magnetism: no moments. No lower state came from starting with parallel or opposed spins. The first, coarse run had moments, which died in the relaxation.", "Band gap (r²SCAN): none, so it is a metal. The density of states at the Fermi level, averaged over about 0.1 eV, is 0.66 per eV per atom."]}, "run_times": {"this_calculation": ["The learned potential PET-MAD, first guess at the structure, which DFT may not use (2 atoms): 13 s on 4 vCPUs (Intel Xeon).", "r²SCAN single point, 7 runs: from 1 s (2 atoms, 9×9×9 k-mesh, light settings) to 12 s (4 atoms, 432 k-points, spin-polarised, light settings) on 4 vCPUs, summing to 30 s.", "r²SCAN relaxation, 2 runs (2 atoms): 8 s (20×20×20 k-mesh, 2 steps) and 89 s (15×15×15 k-mesh, spin-polarised, 4 steps) on 4 vCPUs.", "r²SCAN single point with band energies (2 atoms, 12×12×12 k-mesh, bands at 232 k-points): 3 s on 4 vCPUs (AMD EPYC).", "Together these used 9.5 vCPU-minutes."]}}